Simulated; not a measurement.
{"formula": "BiN3S4Cl4", "space_group": "P-1", "property": "band gap under pressure", "method": {"name": "r²SCAN+rVV10, from cells of slightly less and more volume with the shape and atoms relaxed, at 0 K", "program": "dft", "known_error": "In our tests of r²SCAN on nine mostly stiff crystals without moments, the gap's dE/d ln V was on average 1.0 eV from the measured one and its dE/dP 7 meV per GPa, though a soft crystal's error per GPa can be many times that."}, "notes": ["Its molecules, chains or layers are only weakly bound to one another, so the modulus, and any slope per GPa, is rough.", "The slopes leave out spin–orbit coupling, which can change them."], "caution": "Some of these results are doubtful; see the notes after them.", "values": {"gap_slope_with_pressure_meV_per_GPa": -25.5, "gap_slope_with_log_volume_eV": 0.37, "least_direct_gap_slope_with_log_volume_eV": -0.03, "hydrostatic_bulk_modulus_GPa": 14.6}, "structure": {"cell": {"a": 7.429, "b": 9.281, "c": 9.211, "alpha": 67.52, "beta": 86.85, "gamma": 76.38}, "sites": [["Bi", "2i", 0.2447, 0.0386, 0.3819], ["N", "2i", 0.0522, 0.5745, 0.3254], ["N", "2i", 0.1081, 0.6921, 0.0176], ["N", "2i", 0.4142, 0.5677, 0.3139], ["S", "2i", 0.0274, 0.3549, 0.8492], ["S", "2i", 0.2438, 0.5334, 0.4139], ["S", "2i", 0.3045, 0.7121, 0.9594], ["S", "2i", 0.4985, 0.6325, 0.1482], ["Cl", "2i", 0.1178, 0.7825, 0.6155], ["Cl", "2i", 0.146, 0.9496, 0.1777], ["Cl", "2i", 0.3071, 0.3031, 0.1646], ["Cl", "2i", 0.4046, 0.1203, 0.6239]], "relaxed_in": "r²SCAN+rVV10", "starting_structure": "a measured one from the Crystallography Open Database"}, "ground_state": {"method": "r²SCAN+rVV10", "program": "dft", "energy_above_hull_meV_per_atom": 232, "band_gap_eV": 2.35, "band_gap_with_spin_orbit_eV": 2.31, "magnetic_order": "none"}, "notes_on_the_results": {"notes": ["With 2% less and more volume (steps of 0.02 in ln V), and the shape and atoms relaxed, the pressure changes by +0.31 and −0.27 GPa, which is a bulk modulus of 14.6 GPa. Each 1% of volume changes a by 0.32%, b by 0.35% and c by 0.34%, and the angles too.", "The r²SCAN+rVV10 gap changes by −9 meV when squeezed and by +6 meV when stretched, so dE/d ln V is 0.37 eV and dE/dP is −25.5 meV per GPa.", "The least direct gap changes by −1 meV when squeezed and by −2 meV when stretched, so its dE/d ln V is −0.03 eV and its dE/dP is 1.9 meV per GPa. The two sides differ, so that slope is rough.", "A slope of under 1 eV in the volume is within the method's error, so even its sign is unsure.", "The remaining notes are on the crystal's structure and ground state.", "Spin–orbit coupling narrows the gap in r²SCAN+rVV10 little, if at all. In our tests on such compounds of Pb, Bi or Po, that gap was typically 20 to 30% narrower than HSE06's, which may itself be too wide."]}, "run_times": {"this_property": ["r²SCAN+rVV10 relaxation in a fixed cell, 11 runs (24 atoms, 80 k-points): from 20 s (1 step) to 71 s (8 steps) on 16 vCPUs (AMD EPYC), summing to 9.7 min.", "r²SCAN+rVV10 single point with band energies, 3 runs (24 atoms, 18 k-points, bands at 66 k-points): 20 to 21 s each on 16 vCPUs (AMD EPYC), summing to 61 s.", "Together these used 2.9 vCPU-hours."]}}